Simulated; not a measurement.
{"formula": "NaGdTiO4", "space_group": "Pbcm", "property": "infrared spectrum", "method": {"name": "r²SCAN, from the harmonic vibrations at Γ and the Born charges, with those charges from Berry phases, and with the electronic permittivity in HSE06", "program": "dft", "known_error": "In our tests of r²SCAN on 200 measured infrared and Raman lines of 41 crystals, half of the frequencies were within 1.6% and nine in ten within 7%, soft ones worst, but no intensity was compared with a measurement; none of those tests was on a magnet."}, "notes": ["By symmetry, the optical modes are 12Ag + 14B1g + 9B2g + 7B3g, seen in Raman spectra alone; 8B1u + 13B2u + 11B3u, seen in infrared spectra alone; and 7Au, seen in neither.", "Only a few kinds of bond are examined in naming a mode's motion, so it may also stretch others.", "The lines are at their harmonic, transverse frequencies, and a negative one is imaginary. Stability away from Γ wasn't calculated. Intensities are areas, averaged over directions and for a mole of the formula as it's written. A relative one has the largest as 100, and is null where symmetry forbids the line. Brackets give the direction of the field that is absorbed. Only the main shares of the kinetic energy are given.", "The remaining notes are on the crystal's structure and ground state.", "In a wide-gap oxide of Ti, V, Nb, Ta, Mo or W, the gap in r²SCAN is typically 0 to 15% below the measured edge of absorption, by our tests.", "r²SCAN can choose the wrong magnetic order, or give one to a crystal that really has none."], "caution": "Some of these results are doubtful; see the notes after them.", "structure": {"cell": {"a": 12.571, "b": 5.353, "c": 5.252}, "sites": [["Na", "4d", 0.0854, 0.0016, 0.25], ["Gd", "4d", 0.3929, 0.0203, 0.25], ["Ti", "4d", 0.2329, 0.5073, 0.25], ["O", "4c", 0.2564, 0.25, 0], ["O", "4c", 0.7181, 0.25, 0], ["O", "4d", 0.0951, 0.5399, 0.25], ["O", "4d", 0.4334, 0.4417, 0.25]], "relaxed_in": "r²SCAN", "starting_structure": "a calculated one from the Materials Project"}, "values": {"infrared_active_lines": 32, "strongest_line_cm-1": null, "as_calculated_for_the_unstable_structure": {"strongest_line_cm-1": 321, "its_intensity_km_per_mol": 1200, "total_intensity_km_per_mol": 7243, "highest_polar_longitudinal_frequency_cm-1": 922, "lines": [{"frequency_cm-1": -82, "symmetry": "Au", "relative_intensity": null, "raman_active": false, "kinetic_energy": "O 63%, Gd 36%"}, {"frequency_cm-1": 45, "symmetry": "B2g", "relative_intensity": null, "raman_active": true, "kinetic_energy": "Gd 82%"}, {"frequency_cm-1": 60, "symmetry": "B3g", "relative_intensity": null, "raman_active": true, "kinetic_energy": "Gd 72%, O 26%"}, {"frequency_cm-1": 62, "symmetry": "B1u (∥ c)", "relative_intensity": 16, "raman_active": false, "kinetic_energy": "O 52%, Gd 29%, Na 15%"}, {"frequency_cm-1": 80, "symmetry": "B1g", "relative_intensity": null, "raman_active": true, "kinetic_energy": "Gd 58%, Ti 19%, O 19%"}, {"frequency_cm-1": 91, "symmetry": "B1u (∥ c)", "relative_intensity": 28, "raman_active": false, "kinetic_energy": "Na 74%, O 25%"}, {"frequency_cm-1": 95, "symmetry": "B2u (∥ b)", "relative_intensity": 5, "raman_active": false, "kinetic_energy": "Na 80%, Gd 16%"}, {"frequency_cm-1": 99, "symmetry": "Au", "relative_intensity": null, "raman_active": false, "kinetic_energy": "Na 93%"}, {"frequency_cm-1": 114, "symmetry": "B2g", "relative_intensity": null, "raman_active": true, "kinetic_energy": "Na 74%"}, {"frequency_cm-1": 115, "symmetry": "Ag", "relative_intensity": null, "raman_active": true, "kinetic_energy": "Na 89%"}, {"frequency_cm-1": 126, "symmetry": "B1g", "relative_intensity": null, "raman_active": true, "kinetic_energy": "Na 81%"}, {"frequency_cm-1": 128, "symmetry": "B2g", "relative_intensity": null, "raman_active": true, "kinetic_energy": "O 61%, Na 22%, Ti 16%"}, {"frequency_cm-1": 132, "symmetry": "B3g", "relative_intensity": null, "raman_active": true, "kinetic_energy": "Na 77%, O 20%"}, {"frequency_cm-1": 135, "symmetry": "B1g", "relative_intensity": null, "raman_active": true, "kinetic_energy": "Gd 88%"}, {"frequency_cm-1": 135, "symmetry": "B2u (∥ b)", "relative_intensity": 1, "raman_active": false, "kinetic_energy": "Gd 95%"}, {"frequency_cm-1": 135, "symmetry": "Ag", "relative_intensity": null, "raman_active": true, "kinetic_energy": "Gd 74%"}, {"frequency_cm-1": 144, "symmetry": "B3u (∥ a)", "relative_intensity": 3, "raman_active": false, "kinetic_energy": "Na 39%, Gd 28%, O 23%"}, {"frequency_cm-1": 146, "symmetry": "Ag", "relative_intensity": null, "raman_active": true, "kinetic_energy": "Gd 36%, Ti 35%, O 28%"}, {"frequency_cm-1": 153, "symmetry": "B1u (∥ c)", "relative_intensity": 0, "raman_active": false, "kinetic_energy": "O 99%"}, {"frequency_cm-1": 153, "symmetry": "Au", "relative_intensity": null, "raman_active": false, "kinetic_energy": "Gd 54%, O 42%"}, {"frequency_cm-1": 154, "symmetry": "B3u (∥ a)", "relative_intensity": 0, "raman_active": false, "kinetic_energy": "Na 77%, Gd 15%"}, {"frequency_cm-1": 154, "symmetry": "B3u (∥ a)", "relative_intensity": 1, "raman_active": false, "kinetic_energy": "Gd 67%, Na 19%"}, {"frequency_cm-1": 154, "symmetry": "B2u (∥ b)", "relative_intensity": 5, "raman_active": false, "kinetic_energy": "O 31%, Ti 26%, Na 25%"}, {"frequency_cm-1": 159, "symmetry": "B2g", "relative_intensity": null, "raman_active": true, "kinetic_energy": "O 86%"}, {"frequency_cm-1": 161, "symmetry": "Ag", "relative_intensity": null, "raman_active": true, "kinetic_energy": "O 82%, Gd 15%"}, {"frequency_cm-1": 167, "symmetry": "B1u (∥ c)", "relative_intensity": 2, "raman_active": false, "kinetic_energy": "O 70%, Ti 19%"}, {"frequency_cm-1": 169, "symmetry": "B1g", "relative_intensity": null, "raman_active": true, "kinetic_energy": "Ti 32%, O 30%, Gd 26%"}, {"frequency_cm-1": 178, "symmetry": "B1g", "relative_intensity": null, "raman_active": true, "kinetic_energy": "Na 67%, Ti 19%"}, {"frequency_cm-1": 180, "symmetry": "B2u (∥ b)", "relative_intensity": 1, "raman_active": false, "kinetic_energy": "Na 55%, Ti 25%, O 16%"}, {"frequency_cm-1": 199, "symmetry": "Au", "relative_intensity": null, "raman_active": false, "kinetic_energy": "O 82%"}, {"frequency_cm-1": 202, "symmetry": "B3u (∥ a)", "relative_intensity": 4, "raman_active": false, "kinetic_energy": "O 59%, Gd 16%, Ti 15%"}, {"frequency_cm-1": 203, "symmetry": "B3g", "relative_intensity": null, "raman_active": true, "kinetic_energy": "O 65%, Na 18%"}, {"frequency_cm-1": 216, "symmetry": "Ag", "relative_intensity": null, "raman_active": true, "kinetic_energy": "Na 46%, Gd 39%"}, {"frequency_cm-1": 230, "symmetry": "B3u (∥ a)", "relative_intensity": 16, "raman_active": false, "kinetic_energy": "O 40%, Na 37%"}, {"frequency_cm-1": 235, "symmetry": "B2g", "relative_intensity": null, "raman_active": true, "kinetic_energy": "O 97%"}, {"frequency_cm-1": 239, "symmetry": "Ag", "relative_intensity": null, "raman_active": true, "kinetic_energy": "Na 53%, Gd 24%, Ti 15%"}, {"frequency_cm-1": 239, "symmetry": "B2u (∥ b)", "relative_intensity": 4, "raman_active": false, "kinetic_energy": "O 43%, Ti 32%, Na 21%"}, {"frequency_cm-1": 243, "symmetry": "B1g", "relative_intensity": null, "raman_active": true, "kinetic_energy": "O 40%, Ti 37%, Na 21%"}, {"frequency_cm-1": 251, "symmetry": "B1u (∥ c)", "relative_intensity": 0, "raman_active": false, "kinetic_energy": "O 67%, Ti 27%"}, {"frequency_cm-1": 252, "symmetry": "B2u (∥ b)", "relative_intensity": 1, "raman_active": false, "kinetic_energy": "O 75%"}, {"frequency_cm-1": 266, "symmetry": "B1g", "relative_intensity": null, "raman_active": true, "kinetic_energy": "O 77%"}, {"frequency_cm-1": 269, "symmetry": "B2g", "relative_intensity": null, "raman_active": true, "kinetic_energy": "O 67%, Ti 24%"}, {"frequency_cm-1": 276, "symmetry": "Ag", "relative_intensity": null, "raman_active": true, "kinetic_energy": "O 94%"}, {"frequency_cm-1": 290, "symmetry": "B3g", "relative_intensity": null, "raman_active": true, "kinetic_energy": "O 86%"}, {"frequency_cm-1": 298, "symmetry": "B2u (∥ b)", "relative_intensity": 92, "raman_active": false, "kinetic_energy": "O 68%, Ti 27%"}, {"frequency_cm-1": 316, "symmetry": "B1g", "relative_intensity": null, "raman_active": true, "kinetic_energy": "O 62%, Ti 36%"}, {"frequency_cm-1": 317, "symmetry": "Au", "relative_intensity": null, "raman_active": false, "kinetic_energy": "O 99%"}, {"frequency_cm-1": 321, "symmetry": "B1u (∥ c)", "relative_intensity": 100, "raman_active": false, "kinetic_energy": "O 69%, Ti 29%"}, {"frequency_cm-1": 323, "symmetry": "B2g", "relative_intensity": null, "raman_active": true, "kinetic_energy": "O 71%, Ti 26%"}, {"frequency_cm-1": 325, "symmetry": "B3g", "relative_intensity": null, "raman_active": true, "kinetic_energy": "O 94%"}, {"frequency_cm-1": 328, "symmetry": "B2u (∥ b)", "relative_intensity": 54, "raman_active": false, "kinetic_energy": "O 76%, Ti 23%"}, {"frequency_cm-1": 345, "symmetry": "B3u (∥ a)", "relative_intensity": 0, "raman_active": false, "kinetic_energy": "O 91%"}, {"frequency_cm-1": 366, "symmetry": "B1g", "relative_intensity": null, "raman_active": true, "kinetic_energy": "O 91%"}, {"frequency_cm-1": 368, "symmetry": "Au", "relative_intensity": null, "raman_active": false, "kinetic_energy": "O 99%"}, {"frequency_cm-1": 372, "symmetry": "Ag", "relative_intensity": null, "raman_active": true, "kinetic_energy": "O 99%"}, {"frequency_cm-1": 386, "symmetry": "B3g", "relative_intensity": null, "raman_active": true, "kinetic_energy": "O 97%"}, {"frequency_cm-1": 399, "symmetry": "B3u (∥ a)", "relative_intensity": 11, "raman_active": false, "kinetic_energy": "O 93%"}, {"frequency_cm-1": 433, "symmetry": "B2u (∥ b)", "relative_intensity": 5, "raman_active": false, "kinetic_energy": "O 94%"}, {"frequency_cm-1": 448, "symmetry": "B1g", "relative_intensity": null, "raman_active": true, "kinetic_energy": "O 96%"}, {"frequency_cm-1": 450, "symmetry": "Ag", "relative_intensity": null, "raman_active": true, "kinetic_energy": "Ti 53%, O 44%"}, {"frequency_cm-1": 458, "symmetry": "B3u (∥ a)", "relative_intensity": 8, "raman_active": false, "kinetic_energy": "Ti 67%, O 26%"}, {"frequency_cm-1": 460, "symmetry": "Au", "relative_intensity": null, "raman_active": false, "kinetic_energy": "Ti 90%"}, {"frequency_cm-1": 463, "symmetry": "B3g", "relative_intensity": null, "raman_active": true, "kinetic_energy": "Ti 85%"}, {"frequency_cm-1": 479, "symmetry": "Ag", "relative_intensity": null, "raman_active": true, "kinetic_energy": "O 67%, Ti 33%"}, {"frequency_cm-1": 495, "symmetry": "B3u (∥ a)", "relative_intensity": 29, "raman_active": false, "kinetic_energy": "O 56%, Ti 38%"}, {"frequency_cm-1": 524, "symmetry": "Ag", "relative_intensity": null, "raman_active": true, "kinetic_energy": "O 83%"}, {"frequency_cm-1": 532, "symmetry": "B2g", "relative_intensity": null, "raman_active": true, "kinetic_energy": "O 100%", "motion": "stretches Ti–O"}, {"frequency_cm-1": 532, "symmetry": "B1u (∥ c)", "relative_intensity": 2, "raman_active": false, "kinetic_energy": "O 100%", "motion": "stretches Ti–O"}, {"frequency_cm-1": 534, "symmetry": "B2u (∥ b)", "relative_intensity": 3, "raman_active": false, "kinetic_energy": "O 100%"}, {"frequency_cm-1": 545, "symmetry": "B1g", "relative_intensity": null, "raman_active": true, "kinetic_energy": "O 100%"}, {"frequency_cm-1": 562, "symmetry": "B3u (∥ a)", "relative_intensity": 22, "raman_active": false, "kinetic_energy": "O 97%"}, {"frequency_cm-1": 597, "symmetry": "B1u (∥ c)", "relative_intensity": 68, "raman_active": false, "kinetic_energy": "O 96%", "motion": "stretches Ti–O"}, {"frequency_cm-1": 597, "symmetry": "B2g", "relative_intensity": null, "raman_active": true, "kinetic_energy": "O 96%", "motion": "stretches Ti–O"}, {"frequency_cm-1": 623, "symmetry": "B2u (∥ b)", "relative_intensity": 59, "raman_active": false, "kinetic_energy": "O 96%", "motion": "stretches Ti–O"}, {"frequency_cm-1": 623, "symmetry": "B1g", "relative_intensity": null, "raman_active": true, "kinetic_energy": "O 96%", "motion": "stretches Ti–O"}, {"frequency_cm-1": 771, "symmetry": "B2u (∥ b)", "relative_intensity": 3, "raman_active": false, "kinetic_energy": "O 75%, Ti 25%", "motion": "stretches Ti–O"}, {"frequency_cm-1": 772, "symmetry": "B1g", "relative_intensity": null, "raman_active": true, "kinetic_energy": "O 75%, Ti 25%", "motion": "stretches Ti–O"}, {"frequency_cm-1": 837, "symmetry": "B3u (∥ a)", "relative_intensity": 58, "raman_active": false, "kinetic_energy": "O 78%, Ti 21%", "motion": "stretches Ti–O"}, {"frequency_cm-1": 849, "symmetry": "B1g", "relative_intensity": null, "raman_active": true, "kinetic_energy": "O 98%", "motion": "stretches Ti–O"}, {"frequency_cm-1": 849, "symmetry": "B2u (∥ b)", "relative_intensity": 0, "raman_active": false, "kinetic_energy": "O 98%", "motion": "stretches Ti–O"}, {"frequency_cm-1": 909, "symmetry": "Ag", "relative_intensity": null, "raman_active": true, "kinetic_energy": "O 75%, Ti 25%", "motion": "stretches Ti–O"}]}}, "ground_state": {"method": "r²SCAN", "program": "dft", "energy_above_hull_meV_per_atom": 13, "magnetic_order": "antiferromagnetic"}, "notes_on_the_results": {"notes": ["Those differ slightly, which adds to the error of any difference between the runs, and can by itself fail a check.", "The field's k-mesh was a little too coarse. So HSE06's response is corrected by half of the change that PBEsol shows from that mesh to a converged one, since HSE06's electronic permittivity changed by about that share in our tests. Uncorrected, the mean electronic permittivity is 3.83. In our tests HSE06's electronic permittivity was 5% below the measured one in MnO, and 7 to 25% below PBEsol+U's in four oxides.", "The second strongest line, at 298 cm⁻¹, is 92% as strong as the strongest, so a small error could make them change places. No line or strength counts as a value, since the structure is unstable.", "The Born charges, as means over directions and each element's atoms, are 1.22 for Na, 3.58 for Gd, 4.94 for Ti and −2.43 for O. A line's dipole needn't follow from the mean Born charges, since their principal values run from −4.74 to −1.19 for O.", "An imaginary frequency means that in r²SCAN the crystal would distort along that vibration. Moving the atoms along the vibration at 82i cm⁻¹ would lower the space group to P2_12_12."]}, "run_times": {"this_property": ["r²SCAN finite-difference Γ-point phonons with their ground state (28 atoms, 36 k-points, spin-polarised): 13 min on 16 vCPUs (AMD EPYC).", "r²SCAN single point with Berry-phase polarisation, 27 runs (28 atoms, 50 k-points, spin-polarised): 19 to 42 s each on 16 vCPUs (AMD EPYC), summing to 14 min.", "HSE06 single point (28 atoms, 8 k-points, spin-polarised): 49 s on 16 vCPUs (AMD EPYC).", "HSE06 DFPT permittivity and Born charges with their ground state (28 atoms, 8 k-points, spin-polarised): 30 min on 16 vCPUs (AMD EPYC).", "PBEsol single point (28 atoms, 36 k-points, spin-polarised): 48 s on 4 vCPUs (Intel Xeon 6975P-C).", "PBEsol single point (28 atoms, 100 k-points, spin-polarised): 25 s on 16 vCPUs (AMD EPYC).", "PBEsol single point with band energies, 2 runs (28 atoms, 100 k-points, spin-polarised): 26 s (bands at 4 k-points) and 52 s (bands at 70 k-points) on 16 vCPUs (AMD EPYC).", "PBEsol DFPT permittivity and Born charges with their ground state (28 atoms, 8 k-points, spin-polarised): 98 s on 16 vCPUs (AMD EPYC).", "PBEsol DFPT permittivity and Born charges with their ground state (28 atoms, 48 k-points, further k-points of its own for the field's response, spin-polarised): 89 s on 16 vCPUs (AMD EPYC).", "Together these used 17 vCPU-hours."]}}